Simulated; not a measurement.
{"formula": "SrGeN2", "space_group": "I-42d", "property": "relaxed structure and formation energy", "method": {"name": "r²SCAN", "program": "dft", "known_error": "On compounds other than oxides and halides in our tests, it missed measured formation enthalpies by 0.06 eV per atom and volumes by 1.6% on average. Its competing phases and elements may have used any of our builds. Put on one zero, their energies agreed within 0.13 meV per atom in nine of ten, but about one magnetic run in fifty ended in another state."}, "notes": ["A learned potential took the relaxation's first steps, and DFT finished it. No distortion of lower symmetry was looked for, except any that an order of spins or orbitals brings, so the crystal may be unstable against one.", "The hull is built from a list of measured and predicted phases of these elements, in the same method. Most of those were relaxed by a learned potential and then loosely by DFT, which in a few left the potential's cell as it was.", "The formation energy is relative to fcc Sr (ferromagnetic in r²SCAN, unlike the real metal; the moments lower that metal by about 8 meV per Sr atom), diamond Ge and N₂ molecules.", "The gap in r²SCAN is typically 20 to 30% too narrow, by our tests."], "structure": {"cell": {"a": 5.646, "c": 7.19}, "sites": [["Sr", "4a", 0, 0, 0], ["Ge", "4b", 0, 0, 0.5], ["N", "8d", 0.3499, 0.25, 0.125]], "relaxed_in": "r²SCAN", "before_relaxation": {"source": "a calculated one from the Open Quantum Materials Database", "space_group": "I-42d", "cell": {"a": 5.662, "c": 7.194}, "sites": [["Sr", "4a", 0, 0, 0], ["Ge", "4b", 0, 0, 0.5], ["N", "8d", 0.3456, 0.25, 0.125]]}}, "values": {"formation_energy_eV_per_atom": -0.712, "energy_above_hull_meV_per_atom": 23, "cohesive_energy_eV_per_atom": 4.52, "band_gap_eV": 3.23, "gap_is_direct": true, "least_direct_gap_eV": 3.23, "density_g_per_cm3": 5.45, "volume_Å3_per_atom": 14.33, "magnetic_order": "none", "dimensions_of_bonding": 3, "is_polar": false, "nearest_neighbours_Å": {"Ge–N": 1.88, "Sr–N": 2.59}, "neighbours": {"Sr": "8 N (4 at 2.59 and 4 at 3.16 Å)", "Ge": "4 N at 1.88 Å [GeN₄ tetrahedron, angles 103 to 123°]", "N": "2 Ge at 1.88 Å (126° apart) and 4 Sr (2 at 2.59 and 2 at 3.16 Å)"}, "shortest_distances_of_other_pairs_Å": {"Sr–Sr": 3.35, "Sr–Ge": 3.35, "Ge–Ge": 3.35}, "lowest_mixture_of_other_formulas": [{"formula": "Sr5Ge2N6", "space_group": "C2/c", "share_of_atoms": 0.542, "formation_energy_eV_per_atom": -0.806, "structure_is_from": "the Materials Project"}, {"formula": "SrGe6N8", "space_group": "Imm2", "share_of_atoms": 0.417, "formation_energy_eV_per_atom": -0.326, "structure_is_by_analogy": true}, {"formula": "SrN2", "space_group": "I4/mmm", "share_of_atoms": 0.042, "formation_energy_eV_per_atom": -0.654, "structure_is_from": "the Materials Project"}], "energy_above_that_mixture_meV_per_atom": -112}, "notes_on_the_results": {"notes": ["Through its 8 N, Sr shares faces with 4 Sr, edges with 6 Ge, and corners with 12 Sr and 4 Ge. Through its 4 N, Ge shares edges with 6 Sr, and corners with 4 Sr and 4 Ge (Ge–N–Ge 126°).", "The crystal lies 23 meV per atom above another structure of this formula, one from Alexandria in space group C2/c. That structure has a formation energy of −0.735 eV per atom and 14.1 Å³ per atom, and is listed with 32 atoms in its primitive cell. On its own mesh of k-points, that structure's gap is 2.9 eV in r²SCAN.", "The relaxed crystal is itself among the listed phases, one built by analogy with a form of CaGeN₂.", "No moments survive from a start with parallel spins.", "The band gap is direct, at Γ."]}, "run_times": {"relaxation_and_ground_state": ["The learned potential PET-MAD, first guess at the structure, which DFT may not use (8 atoms): 10 s on 4 vCPUs (AMD EPYC).", "r²SCAN single point, 2 runs (8 atoms): 9 s (72 k-points, spin-polarised) and 9 s (7×7×7 k-mesh) on 4 vCPUs (AMD EPYC).", "r²SCAN relaxation (8 atoms, 72 k-points, 5 steps): 9 s on 4 vCPUs (AMD EPYC).", "r²SCAN single point with band energies, 2 runs (8 atoms, 72 k-points): 6 s (bands at 3 k-points) and 11 s (bands at 61 k-points) on 4 vCPUs (AMD EPYC).", "Together these used 3.6 vCPU-minutes."]}}